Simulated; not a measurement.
{"formula": "Dy5Ru19P12", "space_group": "P-62m", "property": "Mössbauer parameters", "of": {"nucleus": "99Ru"}, "method": {"name": "r²SCAN", "program": "our DFT code", "known_error": "In our tests its isomer shifts missed 11 measured ones by 0.06 mm/s on average, of a range of 1.9."}, "notes": ["The parameters are for atoms at rest. Velocities are for the γ ray of 89.4 keV. The coupling is eQVzz, for the excited level's tabulated quadrupole moment Q of +231 mb (Stone, IAEA, INDC(NDS)-0833, 2021). A site's number counts its element's sites in the structure's order.", "The isomer shift is against Ru metal, from the density at the nucleus by a straight line that is fitted to the measured shifts of 11 sites. Four of those are complex ions, which we calculated in salts of our own choice. We haven't compared this nucleus's calculated couplings with measured ones. Any hyperfine field from the 4f moments of Dy is left out.", "The remaining notes are on the crystal's structure and ground state.", "Dy is calculated as trivalent, with its 4f electrons held in the core, so their moment and levels are left out. Its PAW file is pslibrary's, regenerated with an added f projector that was set by agreement with VASP."], "structure": {"cell": {"a": 12.437, "c": 3.96}, "sites": [["Dy", "2c", "1/3", "2/3", 0], ["Dy", "3g", 0.1837, 0, 0.5], ["Ru", "1a", 0, 0, 0], ["Ru", "3f", 0.5548, 0, 0], ["Ru", "3g", 0.7172, 0, 0.5], ["Ru", "6j", 0.1851, 0.8078, 0], ["Ru", "6k", 0.1257, 0.4923, 0.5], ["P", "3f", 0.3731, 0, 0], ["P", "3f", 0.8151, 0, 0], ["P", "6k", 0.1716, 0.6944, 0.5]], "relaxed_in": "r²SCAN", "starting_structure": "a calculated one from the Materials Project"}, "values": {"sites": {"Ru1": {"isomer_shift_mm_per_s": -0.06, "quadrupole_coupling_mm_per_s": 1.19, "Vzz_1e21_V_per_m2": 15.4, "asymmetry": 0, "Vzz_axis": "along c"}, "Ru2": {"isomer_shift_mm_per_s": -0.64, "quadrupole_coupling_mm_per_s": -0.69, "Vzz_1e21_V_per_m2": -8.93, "asymmetry": 0.69, "Vzz_axis": "at right angles to c (towards a neighbouring P)"}, "Ru3": {"isomer_shift_mm_per_s": -0.29, "quadrupole_coupling_mm_per_s": 0.35, "Vzz_1e21_V_per_m2": 4.56, "asymmetry": 0.4, "Vzz_axis": "at right angles to c"}, "Ru4": {"isomer_shift_mm_per_s": -0.36, "quadrupole_coupling_mm_per_s": 0.42, "Vzz_1e21_V_per_m2": 5.42, "asymmetry": 0.05, "Vzz_axis": "at right angles to c"}, "Ru5": {"isomer_shift_mm_per_s": -0.38, "quadrupole_coupling_mm_per_s": 0.27, "Vzz_1e21_V_per_m2": 3.46, "asymmetry": 0.55, "Vzz_axis": "at right angles to c"}}, "mean_isomer_shift_mm_per_s": -0.39}, "ground_state": {"method": "r²SCAN", "program": "our DFT code", "energy_above_hull_meV_per_atom": 0, "magnetic_order_without_4f_moments": "none"}, "notes_on_the_results": {"notes": ["By Löwdin's projections, Ru1's d orbitals hold 7.65 electrons, and dxy + dx²−y² − (dxz + dyz)/2 − dz² is −0.22, with z along the axis of Vzz; Ru2's d orbitals hold 7.40 electrons, and dxy + dx²−y² − (dxz + dyz)/2 − dz² is −0.01, with z along the axis of Vzz; Ru4's d orbitals hold 7.49 electrons, and dxy + dx²−y² − (dxz + dyz)/2 − dz² is −0.13, with z along the axis of Vzz. These counts move charge from anions to cations, so they compare only between sites with like neighbours, and to about 0.03 electron. A positive imbalance makes Vzz more positive, but uneven p orbitals, which aren't counted, often outweigh it."]}, "run_times": {"this_property": ["Our DFT code, r²SCAN single point with electric field gradients, 2 runs (36 atoms): 57 s (176 k-points) and 73 s (325 k-points) on 16 vCPUs (AMD EPYC).", "Our DFT code, r²SCAN single point (36 atoms, 208 k-points): 84 s on 16 vCPUs (AMD EPYC).", "Together these used 57 vCPU-minutes."]}}